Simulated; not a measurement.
{"material": "β-Al₀.₂₅In₀.₅Ga₁.₂₅O₃/β-Al₁.₂₅Ga₀.₇₅O₃ on β-Ga₂O₃(010)", "family": "junctions of β-Ga₂O₃'s alloys", "design": {"substrate": "beta-Ga2O3", "face": "010", "first": "beta-Al0.25In0.5Ga1.25O3", "second": "beta-Al1.25Ga0.75O3"}, "junction": "β-Al₀.₂₅In₀.₅Ga₁.₂₅O₃/β-Al₁.₂₅Ga₀.₇₅O₃ on β-Ga₂O₃(010)", "structure": "β-gallia", "substrate": "β-Ga₂O₃", "face": "(010)", "method": {"program": "dft", "version": "0.2.0 for most permittivities and relaxations of superlattices", "settings": "PAW at 520 eV. Each layer is relaxed in r²SCAN as a strained bulk crystal. Its band edges are those of a dielectric-dependent hybrid, which is PBE0 with its share of exact exchange set once to the inverse of the layer's electronic permittivity in r²SCAN. r²SCAN adds the shifts from a finer k-mesh and from spin–orbit coupling. The potentials at the atoms of an r²SCAN superlattice line up the two layers, whose middles are held while the interfaces relax, and the barriers are the mean of its two interfaces'."}, "check_against_measurements": {"summary": "The barrier for electrons was compared with 10 measured junctions of β-(Al,Ga)₂O₃ on β-Ga₂O₃ (Bhuiyan et al., 2020, 2021 and 2023; Wakabayashi et al., 2018), each a valence offset from photoemission plus measured gaps, with up to 52% Al, which was rounded to eighths. Its mean error was 0.07 eV in a value and 0.12 eV in a change between two junctions, but nine of the ten come from one laboratory and are uncertain by 0.15 to 0.2 eV, and four are on (100), which isn't offered here since its calculated value depends by up to 0.2 eV on where the alloy's cell is cut. The barrier for holes, on which the type of alignment rests, failed its check, and the face's effect, alloys with In or more Al, other substrates and the gaps are unchecked.", "properties": {"barrier for electrons": {"bar": "met", "least_change_taken_as_resolved": "0.2 eV"}}, "failed": {"barrier for holes": "an error in a change of 0.133 eV, against a bar of 0.06 and 0.125 for predicting no change"}}, "warnings": "An alloy is one small ordered cell, the interfaces are undoped, and the atoms don't vibrate. Whether a layer could be grown, or would relax its strain, separate or take another structure, is untested.", "definitions": "The barrier for electrons is the second layer's conduction edge less the first's, and that for holes is the first's valence edge less the second's. Of the four methods, the last is the result, and the only one that the check against measurements speaks of. The substrate only sets the lattice in the plane. Strain is positive under tension, against a lattice that in an alloy is interpolated linearly between calculated ones.", "barriers_from_the_first_layer_into_the_second_eV": {"r²SCAN": {"electrons": 1.44, "holes": -0.113}, "HSE06": {"electrons": 1.423, "holes": -0.051}, "dielectric-dependent hybrid": {"electrons": 1.574, "holes": 0.213}, "that hybrid with spin–orbit coupling": {"electrons": 1.574, "holes": 0.212}}, "calculated_alignment": "straddling (type I)", "layers": [{"material": "β-Al₀.₂₅In₀.₅Ga₁.₂₅O₃", "is_an_ordered_model_of_an_alloy": true, "strains_along_the_cell_vectors_in_the_plane_percent": [-1.38, -2.45], "principal_strains_in_the_plane_percent": [-3.1, -1.11], "strain_along_the_growth_percent": 1.56, "mean_bonds_A": {"In–O": 2.13, "Al–O": 1.965, "Ga–O": 2.013, "Ga–O in tetrahedra": 1.839}, "electronic_permittivity_r2scan": 3.72, "share_of_exact_exchange": 0.269, "orbitals_of_the_edges_r2scan": {"valence": {"O 2p": 0.985, "Ga 3d": 0.011}, "conduction": {"O 2s": 0.292, "O 2p": 0.061, "In 5s": 0.196, "In 5p": 0.008, "Al 3s": 0.04, "Ga 4s": 0.389, "Ga 4p": 0.012}}, "gap_eV": {"r²SCAN": 2.587, "HSE06": 3.676, "dielectric-dependent hybrid": 4.58, "that hybrid with spin–orbit coupling": 4.582}, "structure_before_relaxing_A": {"symbols": ["O", "O", "O", "O", "O", "O", "O", "O", "O", "O", "O", "O", "In", "In", "Al", "Ga", "Ga", "Ga", "Ga", "Ga"], "cell": [[5.809, 0.0, 0.0], [-2.925066, 11.899769, 0.0], [0.0, 0.0, 3.157062]], "positions": [[0.156354, 1.963462, 0.0], [2.764431, 2.05866, 0.0], [0.04208, 5.902285, 0.0], [2.841854, 5.997484, 0.0], [0.119503, 9.841109, 0.0], [2.72758, 9.936307, 0.0], [4.304387, 0.047599, 1.578531], [1.582036, 3.891225, 1.578531], [4.190113, 3.986423, 1.578531], [-1.306179, 7.913346, 1.578531], [1.301898, 8.008545, 1.578531], [-1.420453, 11.85217, 1.578531], [2.990452, 4.045922, 0.0], [-0.106518, 7.853848, 0.0], [1.356015, 1.903963, 1.578531], [1.527919, 9.995806, 1.578531], [4.354899, 1.070979, 0.0], [-1.470965, 10.82879, 0.0], [-0.008432, 4.878905, 1.578531], [2.892366, 7.020864, 1.578531]]}, "structure_after_relaxing_A": {"symbols": ["O", "O", "O", "O", "O", "O", "O", "O", "O", "O", "O", "O", "In", "In", "Al", "Ga", "Ga", "Ga", "Ga", "Ga"], "cell": [[5.809, 0.0, 0.0], [-2.925066, 11.899769, 0.0], [0.0, 0.0, 3.165765]], "positions": [[0.203464, 1.845783, -0.0], [2.67586, 1.873616, 0.0], [0.049843, 5.74516, -0.0], [2.825002, 6.118782, 0.0], [0.179458, 10.02687, -0.0], [2.751245, 10.048528, -0.0], [4.339961, 0.11527, 1.582882], [1.483257, 3.700347, 1.582882], [4.283417, 3.840409, 1.582882], [-1.41233, 8.013077, 1.582882], [1.376556, 8.134524, 1.582882], [-1.459439, 11.873457, 1.582882], [2.944301, 4.003379, 0.0], [-0.081469, 7.884607, -0.0], [1.30467, 1.785459, 1.582882], [1.595114, 10.135021, 1.582882], [4.351385, 1.062431, 0.0], [-1.442604, 10.926703, -0.0], [0.000137, 4.782432, 1.582882], [2.871512, 7.081836, 1.582882]]}}, {"material": "β-Al₁.₂₅Ga₀.₇₅O₃", "is_an_ordered_model_of_an_alloy": true, "strains_along_the_cell_vectors_in_the_plane_percent": [2.09, 2.33], "principal_strains_in_the_plane_percent": [2.06, 2.43], "strain_along_the_growth_percent": -1.56, "mean_bonds_A": {"Al–O": 1.946, "Al–O in tetrahedra": 1.797, "Ga–O in tetrahedra": 1.852}, "electronic_permittivity_r2scan": 3.28, "share_of_exact_exchange": 0.305, "orbitals_of_the_edges_r2scan": {"valence": {"O 2p": 0.98, "Al 3p": 0.006, "Ga 4p": 0.006}, "conduction": {"O 2s": 0.295, "O 2p": 0.07, "Al 3s": 0.232, "Al 3p": 0.006, "Ga 4s": 0.376, "Ga 4p": 0.022}}, "gap_eV": {"r²SCAN": 3.914, "HSE06": 5.047, "dielectric-dependent hybrid": 6.367, "that hybrid with spin–orbit coupling": 6.367}, "structure_before_relaxing_A": {"symbols": ["O", "O", "O", "O", "O", "O", "O", "O", "O", "O", "O", "O", "Al", "Al", "Al", "Al", "Al", "Ga", "Ga", "Ga"], "cell": [[5.809, 0.0, 0.0], [-2.925066, 11.899769, 0.0], [0.0, 0.0, 2.918885]], "positions": [[0.156354, 1.963462, 0.0], [2.764431, 2.05866, 0.0], [0.04208, 5.902285, 0.0], [2.841854, 5.997484, 0.0], [0.119503, 9.841109, 0.0], [2.72758, 9.936307, 0.0], [4.304387, 0.047599, 1.459442], [1.582036, 3.891225, 1.459442], [4.190113, 3.986423, 1.459442], [-1.306179, 7.913346, 1.459442], [1.301898, 8.008545, 1.459442], [-1.420453, 11.85217, 1.459442], [2.990452, 4.045922, 0.0], [-0.106518, 7.853848, 0.0], [1.356015, 1.903963, 1.459442], [1.527919, 9.995806, 1.459442], [4.354899, 1.070979, 0.0], [-1.470965, 10.82879, 0.0], [-0.008432, 4.878905, 1.459442], [2.892366, 7.020864, 1.459442]]}, "structure_after_relaxing_A": {"symbols": ["O", "O", "O", "O", "O", "O", "O", "O", "O", "O", "O", "O", "Al", "Al", "Al", "Al", "Al", "Ga", "Ga", "Ga"], "cell": [[5.809, 0.0, 0.0], [-2.925066, 11.899769, 0.0], [0.0, 0.0, 2.911936]], "positions": [[0.163925, 1.878439, 0.0], [2.797499, 2.056325, 0.0], [0.053176, 5.965688, 0.0], [2.836162, 5.921722, 0.0], [0.130848, 9.830662, 0.0], [2.664833, 9.999186, 0.0], [4.303023, 0.070143, 1.455968], [1.584389, 3.829642, 1.455968], [4.149592, 4.006646, 1.455968], [-1.25969, 7.895209, 1.455968], [1.298085, 8.052184, 1.455968], [-1.403967, 11.906521, 1.455968], [2.960225, 4.025649, 0.0], [-0.058758, 7.851049, 0.0], [1.377301, 1.873881, 1.455968], [1.480697, 10.052212, 1.455968], [4.361417, 1.082642, 0.0], [-1.487827, 10.809181, 0.0], [-0.015688, 4.853231, 1.455968], [2.904098, 7.037479, 1.455968]]}}], "superlattice": {"thicknesses_A": {"β-Al₀.₂₅In₀.₅Ga₁.₂₅O₃": 11.1, "β-Al₁.₂₅Ga₀.₇₅O₃": 10.2}, "atoms_held": [2, 5, 9, 12, 16, 19, 22, 25, 29, 32, 36, 39, 44, 47, 50, 53, 58, 61, 64, 67, 71, 74, 78, 81, 85, 88, 93, 96, 100, 103, 107, 110, 113, 116, 121, 124, 127, 130, 135, 138], "structure_before_relaxing_A": {"symbols": ["O", "O", "O", "O", "O", "O", "O", "O", "O", "O", "O", "O", "O", "O", "O", "O", "O", "O", "O", "O", "O", "O", "O", "O", "O", "O", "O", "O", "O", "O", "O", "O", "O", "O", "O", "O", "O", "O", "O", "O", "O", "O", "In", "In", "In", "In", "In", "In", "In", "Al", "Al", "Al", "Ga", "Ga", "Ga", "Ga", "Ga", "Ga", "Ga", "Ga", "Ga", "Ga", "Ga", "Ga", "Ga", "Ga", "Ga", "Ga", "Ga", "Ga", "O", "O", "O", "O", "O", "O", "O", "O", "O", "O", "O", "O", "O", "O", "O", "O", "O", "O", "O", "O", "O", "O", "O", "O", "O", "O", "O", "O", "O", "O", "O", "O", "O", "O", "O", "O", "O", "O", "O", "O", "O", "O", "Al", "Al", "Al", "Al", "Al", "Al", "Al", "Al", "Al", "Al", "Al", "Al", "Al", "Al", "Al", "Al", "Al", "Ga", "Ga", "Ga", "Ga", "Ga", "Ga", "Ga", "Ga", "Ga", "Ga", "Ga"], "cell": [[5.809, 0.0, 0.0], [-2.925066, 11.899769, 0.0], [0.0, 0.0, 21.271954]], "positions": [[0.203464, 1.845783, 0.0], [0.203464, 1.845783, 3.165765], [0.203464, 1.845783, 6.33153], [0.203464, 1.845783, 9.497295], [2.67586, 1.873616, 3.165765], [2.67586, 1.873616, 6.33153], [2.67586, 1.873616, 9.497295], [0.049843, 5.74516, 0.0], [0.049843, 5.74516, 3.165765], [0.049843, 5.74516, 6.33153], [0.049843, 5.74516, 9.497295], [2.825002, 6.118782, 3.165765], [2.825002, 6.118782, 6.33153], [2.825002, 6.118782, 9.497295], [0.179458, 10.02687, 0.0], [0.179458, 10.02687, 3.165765], [0.179458, 10.02687, 6.33153], [0.179458, 10.02687, 9.497295], [2.751245, 10.048528, 3.165765], [2.751245, 10.048528, 6.33153], [2.751245, 10.048528, 9.497295], [4.339961, 0.11527, 1.582882], [4.339961, 0.11527, 4.748647], [4.339961, 0.11527, 7.914412], [1.483257, 3.700347, 1.582882], [1.483257, 3.700347, 4.748647], [1.483257, 3.700347, 7.914412], [1.483257, 3.700347, 11.080177], [4.283417, 3.840409, 1.582882], [4.283417, 3.840409, 4.748647], [4.283417, 3.840409, 7.914412], [-1.41233, 8.013077, 1.582882], [-1.41233, 8.013077, 4.748647], [-1.41233, 8.013077, 7.914412], [-1.41233, 8.013077, 11.080177], [1.376556, 8.134524, 1.582882], [1.376556, 8.134524, 4.748647], [1.376556, 8.134524, 7.914412], [-1.459439, 11.873457, 1.582882], [-1.459439, 11.873457, 4.748647], [-1.459439, 11.873457, 7.914412], [-1.459439, 11.873457, 11.080177], [2.944301, 4.003379, 0.0], [2.944301, 4.003379, 3.165765], [2.944301, 4.003379, 6.33153], [2.944301, 4.003379, 9.497295], [-0.081469, 7.884607, 3.165765], [-0.081469, 7.884607, 6.33153], [-0.081469, 7.884607, 9.497295], [1.30467, 1.785459, 1.582882], [1.30467, 1.785459, 4.748647], [1.30467, 1.785459, 7.914412], [1.595114, 10.135021, 1.582882], [1.595114, 10.135021, 4.748647], [1.595114, 10.135021, 7.914412], [1.595114, 10.135021, 11.080177], [4.351385, 1.062431, 0.0], [4.351385, 1.062431, 3.165765], [4.351385, 1.062431, 6.33153], [4.351385, 1.062431, 9.497295], [-1.442604, 10.926703, 3.165765], [-1.442604, 10.926703, 6.33153], [-1.442604, 10.926703, 9.497295], [0.000137, 4.782432, 1.582882], [0.000137, 4.782432, 4.748647], [0.000137, 4.782432, 7.914412], [2.871512, 7.081836, 1.582882], [2.871512, 7.081836, 4.748647], [2.871512, 7.081836, 7.914412], [2.871512, 7.081836, 11.080177], [0.163925, 1.878439, 12.536146], [0.163925, 1.878439, 15.448081], [0.163925, 1.878439, 18.360017], [2.797499, 2.056325, 12.536146], [2.797499, 2.056325, 15.448081], [2.797499, 2.056325, 18.360017], [2.797499, 2.056325, 0.0], [0.053176, 5.965688, 12.536146], [0.053176, 5.965688, 15.448081], [0.053176, 5.965688, 18.360017], [2.836162, 5.921722, 12.536146], [2.836162, 5.921722, 15.448081], [2.836162, 5.921722, 18.360017], [2.836162, 5.921722, 0.0], [0.130848, 9.830662, 12.536146], [0.130848, 9.830662, 15.448081], [0.130848, 9.830662, 18.360017], [2.664833, 9.999186, 12.536146], [2.664833, 9.999186, 15.448081], [2.664833, 9.999186, 18.360017], [2.664833, 9.999186, 0.0], [4.303023, 0.070143, 11.080177], [4.303023, 0.070143, 13.992113], [4.303023, 0.070143, 16.90405], [4.303023, 0.070143, 19.815985], [1.584389, 3.829642, 13.992113], [1.584389, 3.829642, 16.90405], [1.584389, 3.829642, 19.815985], [4.149592, 4.006646, 11.080177], [4.149592, 4.006646, 13.992113], [4.149592, 4.006646, 16.90405], [4.149592, 4.006646, 19.815985], [-1.25969, 7.895209, 13.992113], [-1.25969, 7.895209, 16.90405], [-1.25969, 7.895209, 19.815985], [1.298085, 8.052184, 11.080177], [1.298085, 8.052184, 13.992113], [1.298085, 8.052184, 16.90405], [1.298085, 8.052184, 19.815985], [1.521099, 0.006752, 13.992113], [1.521099, 0.006752, 16.90405], [1.521099, 0.006752, 19.815985], [2.960225, 4.025649, 12.536146], [2.960225, 4.025649, 15.448081], [2.960225, 4.025649, 18.360017], [-0.058758, 7.851049, 12.536146], [-0.058758, 7.851049, 15.448081], [-0.058758, 7.851049, 18.360017], [-0.058758, 7.851049, 0.0], [1.377301, 1.873881, 11.080177], [1.377301, 1.873881, 13.992113], [1.377301, 1.873881, 16.90405], [1.377301, 1.873881, 19.815985], [1.480697, 10.052212, 13.992113], [1.480697, 10.052212, 16.90405], [1.480697, 10.052212, 19.815985], [4.361417, 1.082642, 12.536146], [4.361417, 1.082642, 15.448081], [4.361417, 1.082642, 18.360017], [-1.487827, 10.809181, 12.536146], [-1.487827, 10.809181, 15.448081], [-1.487827, 10.809181, 18.360017], [-1.487827, 10.809181, 0.0], [-0.015688, 4.853231, 11.080177], [-0.015688, 4.853231, 13.992113], [-0.015688, 4.853231, 16.90405], [-0.015688, 4.853231, 19.815985], [2.904098, 7.037479, 13.992113], [2.904098, 7.037479, 16.90405], [2.904098, 7.037479, 19.815985]]}, "structure_after_relaxing_A": {"symbols": ["O", "O", "O", "O", "O", "O", "O", "O", "O", "O", "O", "O", "O", "O", "O", "O", "O", "O", "O", "O", "O", "O", "O", "O", "O", "O", "O", "O", "O", "O", "O", "O", "O", "O", "O", "O", "O", "O", "O", "O", "O", "O", "In", "In", "In", "In", "In", "In", "In", "Al", "Al", "Al", "Ga", "Ga", "Ga", "Ga", "Ga", "Ga", "Ga", "Ga", "Ga", "Ga", "Ga", "Ga", "Ga", "Ga", "Ga", "Ga", "Ga", "Ga", "O", "O", "O", "O", "O", "O", "O", "O", "O", "O", "O", "O", "O", "O", "O", "O", "O", "O", "O", "O", "O", "O", "O", "O", "O", "O", "O", "O", "O", "O", "O", "O", "O", "O", "O", "O", "O", "O", "O", "O", "O", "O", "Al", "Al", "Al", "Al", "Al", "Al", "Al", "Al", "Al", "Al", "Al", "Al", "Al", "Al", "Al", "Al", "Al", "Ga", "Ga", "Ga", "Ga", "Ga", "Ga", "Ga", "Ga", "Ga", "Ga", "Ga"], "cell": [[5.809, 0.0, 0.0], [-2.925066, 11.899769, 0.0], [0.0, 0.0, 21.271954]], "positions": [[0.18386, 1.880373, 0.083904], [0.201461, 1.837593, 3.182231], [0.203464, 1.845783, 6.33153], [0.19811, 1.889184, 9.474754], [2.676409, 1.895666, 3.163759], [2.67586, 1.873616, 6.33153], [2.682464, 1.910514, 9.488959], [0.056119, 5.960245, 0.09109], [0.093722, 5.779759, 3.207726], [0.049843, 5.74516, 6.33153], [0.04029, 5.716544, 9.46288], [2.884903, 6.181688, 3.141501], [2.825002, 6.118782, 6.33153], [2.850961, 6.158616, 9.467182], [0.11908, 9.851426, -0.002466], [0.170319, 10.011001, 3.170455], [0.179458, 10.02687, 6.33153], [0.164899, 9.994778, 9.495226], [2.755341, 9.987017, 3.160606], [2.751245, 10.048528, 6.33153], [2.745691, 10.012997, 9.481578], [4.31405, 0.069167, 1.61968], [4.339961, 0.11527, 4.748647], [4.337119, 0.106085, 7.915024], [1.485963, 3.745648, 1.601867], [1.483257, 3.700347, 4.748647], [1.501105, 3.708914, 7.919078], [1.539888, 3.771092, 11.156473], [4.334968, 3.894421, 1.610569], [4.283417, 3.840409, 4.748647], [4.276994, 3.825286, 7.924288], [-1.293425, 7.996464, 1.3967], [-1.41233, 8.013077, 4.748647], [-1.405619, 8.038782, 7.92756], [-1.342421, 7.945356, 11.232412], [1.312693, 8.102555, 1.47107], [1.376556, 8.134524, 4.748647], [1.358132, 8.132497, 7.926139], [-1.463756, 11.862981, 1.612493], [-1.459439, 11.873457, 4.748647], [-1.458428, 11.886696, 7.903855], [-1.435748, 11.889983, 11.006551], [2.993788, 4.040609, 0.028184], [2.950433, 4.048608, 3.159415], [2.944301, 4.003379, 6.33153], [2.968093, 4.04987, 9.534999], [-0.103168, 7.884263, 3.124804], [-0.081469, 7.884607, 6.33153], [-0.10666, 7.840094, 9.542978], [1.315874, 1.80708, 1.623917], [1.30467, 1.785459, 4.748647], [1.315515, 1.807404, 7.904603], [1.551363, 10.083558, 1.600748], [1.595114, 10.135021, 4.748647], [1.579261, 10.117176, 7.902506], [1.539358, 10.096139, 11.021712], [4.352115, 1.039104, 0.061327], [4.34351, 1.072169, 3.172187], [4.351385, 1.062431, 6.33153], [4.354185, 1.072309, 9.483293], [-1.458167, 10.912972, 3.182794], [-1.442604, 10.926703, 6.33153], [-1.454741, 10.910174, 9.455474], [0.032681, 4.882163, 1.595141], [0.000137, 4.782432, 4.748647], [2.6e-05, 4.760497, 7.893207], [2.908821, 7.175031, 1.569555], [2.871512, 7.081836, 4.748647], [2.872281, 7.110296, 7.894491], [2.882918, 7.059171, 11.08284], [0.177181, 1.852169, 12.510273], [0.163925, 1.878439, 15.448081], [0.165744, 1.838311, 18.367358], [2.795115, 2.039995, 12.536456], [2.797499, 2.056325, 15.448081], [2.796598, 2.045622, 18.370097], [2.688525, 1.911097, 0.082165], [0.057812, 5.973899, 12.500457], [0.053176, 5.965688, 15.448081], [0.082801, 5.999168, 18.348011], [2.820427, 5.893632, 12.506054], [2.836162, 5.921722, 15.448081], [2.8431, 5.944614, 18.393588], [2.832707, 6.118503, 0.090695], [0.115783, 9.836729, 12.582293], [0.130848, 9.830662, 15.448081], [0.126833, 9.83415, 18.353365], [2.692592, 10.015202, 12.571423], [2.664833, 9.999186, 15.448081], [2.666424, 9.984062, 18.36761], [2.68562, 10.019868, 0.018724], [4.316371, 0.117306, 11.064532], [4.30561, 0.083968, 13.984812], [4.303023, 0.070143, 16.90405], [4.294789, 0.030457, 19.788907], [1.580537, 3.828129, 13.997768], [1.584389, 3.829642, 16.90405], [1.529885, 3.804101, 19.713402], [4.216001, 3.939864, 11.213749], [4.152704, 4.009814, 14.012261], [4.149592, 4.006646, 16.90405], [4.26284, 3.98525, 19.654351], [-1.265779, 7.869798, 14.021495], [-1.25969, 7.895209, 16.90405], [-1.22837, 7.898426, 19.809361], [1.32123, 8.062676, 11.161827], [1.297044, 8.041636, 14.00203], [1.298085, 8.052184, 16.90405], [1.295284, 8.077115, 19.832441], [1.525113, 0.00652, 13.983861], [1.521099, 0.006752, 16.90405], [1.494566, -0.012401, 19.859767], [2.95036, 3.9903, 12.579819], [2.960225, 4.025649, 15.448081], [2.958529, 4.021563, 18.321456], [-0.063364, 7.875771, 12.590023], [-0.058758, 7.851049, 15.448081], [-0.05362, 7.872867, 18.344006], [-0.05444, 7.902876, -0.002491], [1.344636, 1.833669, 11.0164], [1.376287, 1.859552, 13.981593], [1.377301, 1.873881, 16.90405], [1.341459, 1.837186, 19.839792], [1.479145, 10.072121, 13.995113], [1.480697, 10.052212, 16.90405], [1.478471, 10.054774, 19.83454], [4.364513, 1.103364, 12.528955], [4.361417, 1.082642, 15.448081], [4.354796, 1.078372, 18.361055], [-1.471461, 10.83018, 12.503746], [-1.487827, 10.809181, 15.448081], [-1.493711, 10.816616, 18.379006], [-1.471969, 10.831642, 0.088343], [-0.002263, 4.812451, 11.074128], [-0.017235, 4.868515, 13.978047], [-0.015688, 4.853231, 16.90405], [0.020439, 4.917921, 19.818991], [2.898483, 7.01981, 13.977433], [2.904098, 7.037479, 16.90405], [2.916701, 7.113597, 19.823496]]}}, "run_times": ["r²SCAN relaxation of a strained layer in the DFT code, 2 runs (20 atoms): 35 to 55 s each on 16 vCPUs (AMD EPYC).", "r²SCAN bands and permittivity of a strained layer in the DFT code, 2 runs (20 atoms): 262 to 620 s each on 16 vCPUs (AMD EPYC, Intel Xeon).", "r²SCAN, HSE06, dielectric-dependent hybrid and spin–orbit levels of a strained layer in the DFT code, 2 runs (20 atoms): 74 to 257 s each on 16 vCPUs (AMD EPYC, Intel Xeon).", "r²SCAN relaxation of the superlattice (140 atoms): 345 s on 16 vCPUs (AMD EPYC)."]}